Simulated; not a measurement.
{"formula": "ZnInGaO4", "space_group": "Cmcm", "property": "point defect", "of": {"defect": "In on Ga's site"}, "method": {"name": "HSE06 supercell at one k-point, with the atoms held where r²SCAN left them after a search in PBEsol, and corrected for its size", "program": "VASP 6.6.1, with our DFT code for the band gap and the permittivities, and pydefect 0.10.1 for the correction", "known_error": "This sort of defect wasn't checked systematically, but donors' levels deeper than 0.1 eV were 0.3 eV from measured ones on average, and anion vacancies' 0.5 eV."}, "notes": ["Charges from +2 to −2 were calculated, in a supercell of 84 atoms whose images lie 9.8 Å apart. There, at one mean-value k-point, away from Γ, VASP relaxed 15 defect structures with PBEsol, and then, with r²SCAN, the best at each charge that the defect held. A relaxation stops, often at its first step in the second functional, once it is predicted to gain under 4 meV more in the first or 8 meV in the second, and that gain is counted. One that runs out of steps may have up to 50 meV left. The size correction (after Kumagai and Oba) uses a static permittivity of 9 to 23 by axis.", "An electron that might trap itself beside it wasn't sought.", "The remaining notes are on the crystal's structure and ground state.", "The gap of an oxide of Zn, Cd, In or tetravalent Sn in r²SCAN is often half the real one."], "caution": "Some of these results are doubtful; see the notes after them.", "values": {"stable_charges": null, "transition_levels": null}, "structure": {"cell": {"a": 5.797, "b": 8.96, "c": 6.419}, "sites": [["Zn", "4c", 0, 0.3383, 0.25], ["In", "4a", 0, 0, 0], ["Ga", "4c", 0, 0.6536, 0.25], ["O", "8f", 0, 0.2367, 0.5119], ["O", "8g", 0.2389, 0.5086, 0.25]], "relaxed_in": "r²SCAN", "starting_structure": "a calculated one from the Alexandria database"}, "ground_state": {"method": "r²SCAN", "program": "our DFT code", "energy_above_hull_meV_per_atom": 62, "magnetic_order": "none"}, "notes_on_the_results": {"notes": ["VASP then ran HSE06 on two of the defect's structures and on the perfect cell, with the atoms held. Those are the states that were stable in r²SCAN or might become so, and the hybrid hasn't tested any other charge. The valence-band top is the perfect cell's highest level, moved by r²SCAN's step from its k-point to the true top, and the gap of 2.7 eV is HSE06's by our DFT code.", "Its levels in HSE06 aren't settled, since the study in r²SCAN, with self-interaction taken out, traps a hole on it, and the hybrid binds it less than that study does, and by under 0.6 eV if at all, on a structure from that study.", "Counting from the valence-band top, the study from r²SCAN's energies, in the same gap, has (+1/0) at 0.57 eV. That study's energy at a charge of +1 isn't plain r²SCAN's, whose self-interaction tends to spread a carrier. The trapped hole's energy is taken from its orbital, as calculated in the same structure without that carrier. Not all of that study's levels are settled.", "These further numbers aren't settled. By HSE06's own states, at +1 and 0, (+1/0) lies 0.26 eV above the valence-band top.", "The remaining notes are on the crystal's structure and ground state.", "Another structure of this formula, one from the Materials Project in space group R3m, lies 40 meV per atom below the crystal."]}, "run_times": {"this_property": ["Our DFT code, r²SCAN single point (14 atoms, 60 k-points): 9 s on 4 vCPUs (AMD EPYC).", "Our DFT code, HSE06 single point (14 atoms, 64 k-points): 37 s on 16 vCPUs (AMD EPYC).", "Our DFT code, r²SCAN single point with band energies (14 atoms, 180 k-points, bands at 4 k-points): 11 s on 4 vCPUs (AMD EPYC).", "Our DFT code, r²SCAN DFPT Γ-point phonons, permittivity and Born charges with their ground state (14 atoms, 96 k-points, further k-points of its own for the field's response): 45 s on 16 vCPUs (AMD EPYC).", "pydefect, finite-size charge corrections, 18 runs: 2 to 7 s each on 4 vCPUs (AMD EPYC), summing to 61 s.", "Its runs, timed or not, include those on the perfect crystal, and the semilocal search for the defect's structures."]}}